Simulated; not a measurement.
{"formula": "Sc6Ir5Ag", "space_group": "Immm", "property": "plasma frequency and Fermi velocity", "method": {"name": "r²SCAN", "program": "The DFT code and BoltzTraP2 26.3.1", "known_error": "In our tests on 28 metals, its plasma frequencies missed the measured ones by 13% in the median and were mostly too high, most of all in the magnets Fe and FeSn, at 1.7 and 2.6 times the measured."}, "notes": ["BoltzTraP2 interpolated the bands from 454 irreducible k-points. The sums over the Fermi surface are at 300 K, without spin–orbit coupling. The plasma frequency is Drude's, unscreened. All electrons are taken to have one mean free path λ, which isn't calculated. Correlations that make electrons heavier are left out."], "values": {"plasma_frequency_eV": 3.79, "rms_fermi_velocity_1e5_m_per_s": 5.0, "resistivity_times_mean_free_path_1e-16_ohm_m2": 18.0, "lowest_plasma_frequency_eV": 2.83, "highest_plasma_frequency_eV": 4.24, "resistivity_times_mean_free_path_along_best_axis_1e-16_ohm_m2": 14.9, "resistivity_times_mean_free_path_along_worst_axis_1e-16_ohm_m2": 30.0}, "structure": {"cell": {"a": 4.616, "b": 6.377, "c": 13.877}, "sites": [["Sc", "4g", 0, 0.2441, 0], ["Sc", "8l", 0, 0.2525, 0.3301], ["Ir", "2b", 0, 0.5, 0.5], ["Ir", "4i", 0, 0, 0.1656], ["Ir", "4j", 0.5, 0, 0.3338], ["Ag", "2c", 0.5, 0.5, 0]], "relaxed_in": "r²SCAN", "starting_structure": "a calculated one from the Alexandria database"}, "ground_state": {"method": "r²SCAN", "program": "dft", "energy_above_hull_meV_per_atom": 19, "magnetic_order": "none"}, "notes_on_the_results": {"notes": ["The plasma frequency is 4.24 eV along c, 4.16 along a and 2.83 along b, with a root mean square of 3.79. On their own k-mesh, these sums have 0.38 states per eV and atom at the Fermi level.", "The resistivity times λ is 14.9 × 10⁻¹⁶ Ω m² along c, 15.1 along a and 30.0 along b, with a harmonic mean of 18.0."]}, "run_times": {"this_property": ["r²SCAN single point with band energies, 5 runs (12 atoms, 240 k-points): from 15 s (bands at 77 k-points) to 22 s (bands at 320 k-points) on 16 vCPUs (AMD EPYC), summing to 97 s.", "BoltzTraP2, band interpolation and Boltzmann transport, 3 runs (12 atoms, 6 bands): from 4 s (77 irreducible k-points) to 5 s (454 irreducible k-points) on 4 vCPUs (AMD EPYC), summing to 13 s.", "Together these used 27 vCPU-minutes."]}}